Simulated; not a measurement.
{"formula": "InAlN2", "space_group": "Pmc2_1", "property": "a calculation that gave no result", "of": {"calculation": "a search for hops in a learned potential", "settings": {"ion": "Al", "by": "interstitial"}}, "method": {"name": "a search for hops in a learned potential, for the crystal as relaxed in r²SCAN", "program": "UPET 0.3.1, and the DFT code"}, "notes": ["The remaining notes are on the crystal's structure and ground state.", "The gap in r²SCAN is typically 20 to 30% too narrow, by our tests."], "caution": "Some of these results are doubtful; see the notes after them.", "structure": {"cell": {"a": 3.294, "b": 5.771, "c": 5.372}, "sites": [["In", "2a", 0, 0.176, 0], ["Al", "2b", 0.5, 0.3394, 0.4984], ["N", "2a", 0, 0.1893, 0.5937], ["N", "2b", 0.5, 0.3659, 0.1484]], "relaxed_in": "r²SCAN", "starting_structure": "an ordered model of a disordered alloy, made by putting other elements into a structure from the Materials Project or the Crystallography Open Database and relaxing it with the learned potential PET-OMat"}, "ground_state": {"method": "r²SCAN", "program": "dft", "energy_above_hull_meV_per_atom": 39, "magnetic_order": "none"}, "notes_on_the_results": {"notes": ["No barrier is given for interstitial Al, since the search in the learned potential failed to reach the saddle of a hop that may decide the barrier, and a second search, in PET-OMat, gave no sound path either. So DFT had no sound path to calculate. The search ran in the learned potential PET-MAD, in a supercell of 64 atoms that repeats every 10.3 Å, with the crystal's lattice held. The interstitial and its saddles were then relaxed again in a cell of 256 atoms (15.8 Å), whose energies are given. The potential has no notion of charge. The interstitial is at (0.00, 0.50, 0.31), with 4 N at 1.90 to 2.22 Å, 2 more N at 2.48 Å and 2 In at 2.56 to 2.73 Å. Energies are counted from the interstitial's lowest form. The lowest hops are one of 2.69 Å along c, with its saddle at 0.04 eV (1.75 in the smaller cell); one in which 2 atoms move together, by 2.14 and 2.14 Å, at 0.94 eV; one in which 2 atoms move together, by 2.53 and 2.52 Å, at 1.46 eV; one in which 2 atoms move together, by 2.52 and 2.14 Å, at 1.93 eV; one of 3.29 Å along a, at 1.94 eV. Of 30 candidate hops, 10 were followed to a saddle, and 4 of those proved to be several hops in a row. As the potential relaxes them, without DFT, the hops that it followed to a saddle cross the crystal along c at 0.04 eV, which fails a check and may be far off. That figure doesn't count as a value. Halfway along, and roughly relaxed by the potential in the smaller cell, one hop whose saddle wasn't reached lies at 0.56 eV. The search broke down there, so that is no result. Its band had its highest image at 32.85 eV when given up, which is no result either. The search was then repeated with PET-OMat as the potential. As the potential relaxes them, without DFT, the hops that it followed to a saddle cross the crystal along c at 0.97 eV, which is at best an upper limit. That figure doesn't count as a value. Halfway along, and roughly relaxed by the potential in the smaller cell, one hop whose saddle wasn't reached lies at 0.34 eV. The search broke down there, so that is no result. Its band had its highest image at 19.71 eV when given up, which is no result either. Every barrier, place, length and energy here, but the perfect crystal's, comes from structures that the learned potential relaxed and DFT didn't. Fixed settings of the search for hops, unless a run says otherwise: BFGS relaxes the defect's forms to 0.015 eV/Å or for 150 steps, whichever comes first. A band starts with 5 to 9 images between its ends, and has springs of 1 eV/Å² and the improved tangent. FIRE moves it to 0.3 eV/Å or for 25 steps, and then, with its top image climbing and looser limits for the others, to 0.04 eV/Å or for 80 steps. A band that passes a resting place is split there. A top image that hasn't settled is then moved on its own, by BFGS. A hop is given up if its ends relax to other places, if over 0.12 eV/Å is left on its top image, or if an atom jumps over 2.2 Å between images. In a larger cell BFGS relaxes each form and saddle to 0.01 eV/Å or for 110 steps, with a saddle kept from moving along its band. Any band still running 120 minutes into the search is stopped, and so is any relaxation at 180 minutes. Within one search, any second potential only recalculates the energies, with no atom moved, and its figures aren't given here.", "In hindsight, the atoms don't move in step in the hop whose moves are 2.52 and 2.14 Å, though they're said to move together. At the top of its path, at least one of them has under a third of the fastest one's pace, for the length of its move.", "The remaining notes are on the crystal's structure and ground state.", "Another structure of this formula, one from the Materials Project in space group Pna2_1, lies 26 meV per atom below the crystal."]}, "run_times": {"this_calculation": ["The learned potential PET-MAD, relaxations and nudged elastic bands for an interstitial's hops (65 atoms, at least 10 paths, minima and saddles relaxed again with 257 atoms): 81 min on 16 vCPUs (Intel Xeon).", "The learned potential PET-OMat, relaxations and nudged elastic bands for an interstitial's hops (65 atoms, at least 6 paths, minima and saddles relaxed again with 257 atoms): 56 min on 16 vCPUs (Intel Xeon).", "Together these used 37 vCPU-hours."]}}